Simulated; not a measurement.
{"series": "Guests making the same hops into vacancies of amorphous Ti₃₅Al₁₅N₅₀, in which only the guest changes", "guest": "B", "host": "amorphous Ti₃₅Al₁₅N₅₀", "what": "One B atom on a site of Ti, hopping into a vacancy of that site's element beside it. A real glass needn't diffuse by vacancies, which can close up, above all when it's warm.", "method": "Plane-wave PAW DFT in our DFT code, in neutral cells at the host's own lattice, with a Gaussian smearing of 0.1 eV and no vibrational terms. r²SCAN relaxed the atoms to about 0.025 eV/Å, and ran climbing-image elastic bands to 0.06, at the one k-point (¼, ¼, ¼) and without the program's default test that a top has only one unstable direction. Its energies are single points with a search for lower electronic states, on a shifted 2×2×2 mesh, with a smooth cutoff centred on 510 eV, and are extrapolated to no smearing. PBEsol and RPBE have the same structures, scaled to the host's volume in that functional, with no relaxation or search of their own, so a very low barrier can come out negative. They start from r²SCAN's state, or for a foreign guest from V to Ni afresh, with a moment on it.", "search": "The learned potential PET-MAD-S 1.6 tried 24 random vacancies, each with up to three of its nearest like atoms. 23 stayed open at both ends of a hop with a barrier, and each took its easiest such hop. r²SCAN ran 12 of them for the host's own atom, and these are among those that it confirmed. So they aren't a fair sample of all its sites, and probably favour that atom over a guest. A guest starts from that atom's band. The potential also relaxed three bowed paths for it, and r²SCAN ran the lowest that went another way, if that was about as low. Other neighbours' hops, and the vacancy's way back round the guest, weren't tried.", "definitions": "The substitution energy is that of exchanging a host atom for the guest, with both elements as reservoirs. It and the binding count from any lower state to which the host relaxed once its atom was put back (host_settled_by_eV). A vacancy's formation energy is against its own element too. The binding is positive where the guest makes the vacancy cheaper to form. The barrier is the path's top over its start. The activation over the host's own atom is the guest's barrier, less that atom's on the same hop and less the binding. An element's reference is its crystal, relaxed in each functional: α-rhombohedral B; hexagonal close-packed Ti. A rate is (kT/h) exp(−barrier/kT), with that prefactor assumed, for a guest that is already at the start. It ignores the hop back, and so is no rate of diffusion. Neighbours lie within 0.45 Å of the sum of the two covalent radii. Charges and volumes are Bader's, and are null where the program warned of unstable basins at or beside the guest, and for Be, whose charges proved erratic. Moments are Hirshfeld's, and in a host that is otherwise no magnet a small one on the cell alone may be an artefact. atoms_near lists those within 3.6 Å of the guest, by their x, y and z from it in Å. band is at the one k-point, and gives each image's distance of the guest from its start in Å, and its energy in eV. Of the other bands, an unfinished one was usually stopped as too high, so its top is no saddle, and one to no well ends under 0.05 eV below its top. band's_warnings are the program's own codes. estimated_change_at_a_relaxed_volume_eV comes from the pressures and the bulk modulus, and isn't included in any value.", "lab_check": "This sort of host hasn't been checked. In metallic glasses, changes between guests in the main method's mean activation over the host's own atom missed those in measured activation energies of diffusion by 105% of their size.", "known_errors": "Sites differ, and one guest's barriers in one host scatter by a median 60% of their mean. A missed path leaves a barrier too high. Twice as many bowed paths from another seed moved 48 barriers by a mean of 0.000 eV (0.0% of their mean size). Going from the one k-point to the mesh moved 1309 barriers of voids and vacancies by a mean of 0.05 eV (5% of their mean size), and a 3×3×3 mesh then moved 16 voids' barriers by a mean of 0.02 eV (1% of their mean size). VASP's r²SCAN, on the same structures, differed from 23 barriers by a mean of 0.005 eV (0.5% of their mean size). The test of a top's order left 13 voids' barriers unchanged, 12 of them in metallic glasses. Three more, in trial cells of nitrides, gave no comparison, as the repeat found a lower start. No larger cell was tried.", "the_host": {"cells": "3 periodic cells with no surface, chosen from four or five for a low energy and no strong Bragg peak, though so small a cell can be partly ordered or demixed. Learned potentials quenched them from the melt (NEP89, under 1 GPa, at about 400 K/ps; PET-MAD-S 1.6 at about 200 K/ps), with springs to keep hot anions from pairing. The learned PET-MAD-S 1.6 annealed each briefly and kept whichever of 430 or more local disturbances, swaps of unlike atoms among them, lowered it, and r²SCAN relaxed it to about zero stress. Such a glass can still settle further, and a deposited film can be more porous, less pure or crystalline.", "atoms_in_a_cell": {"Al": 18, "N": 60, "Ti": 42}, "in_r²SCAN_without_spin": {"density_g_cm3": 4.16, "one_cell's_rough_bulk_modulus_GPa": 170, "states_at_the_Fermi_level_per_eV_and_atom": 0.29, "mean_Bader_charges_e": {"Al": 2.34, "N": -1.94, "Ti": 1.77}}}, "over_the_hops": {"on_Ti_sites": {"substitution_energy_eV": {"count": 4, "mean": {"r²SCAN": 2.52, "PBEsol": 2.57, "RPBE": 2.18}, "r²SCAN's_range": [1.41, 3.33], "r²SCAN's_standard_error": 0.42, "methods'_agreement_beyond_0.05_eV": {"on_each_member's_sign": {"agree": 4, "disagree": 0}, "on_each_pair's_order": {"agree": 6, "disagree": 0}}}, "binding_to_the_vacancy_eV": {"count": 2, "mean": {"r²SCAN": 0.42, "PBEsol": 0.44, "RPBE": 0.45}, "r²SCAN's_range": [-0.09, 0.93], "r²SCAN's_standard_error": 0.51, "methods'_agreement_beyond_0.05_eV": {"on_each_member's_sign": {"agree": 2, "disagree": 0}, "on_each_pair's_order": {"agree": 1, "disagree": 0}}}, "barrier_eV": {"count": 2, "mean": {"r²SCAN": 0.84, "PBEsol": 0.83, "RPBE": 0.82}, "r²SCAN's_range": [0.15, 1.53], "r²SCAN's_standard_error": 0.69, "methods'_agreement_beyond_0.05_eV": {"on_each_member's_sign": {"agree": 2, "disagree": 0}, "on_each_pair's_order": {"agree": 1, "disagree": 0}}}, "activation_over_the_host's_own_atom_eV": {"count": 1, "mean": {"r²SCAN": 1.0, "PBEsol": 0.81, "RPBE": 1.03}, "methods'_agreement_beyond_0.05_eV": {"on_each_member's_sign": {"agree": 1, "disagree": 0}}}}}, "hops": [{"hop": 1, "cell": 1, "between_sites_of": "Ti", "no_binding": "Beside the vacancy the guest led to an arrangement that is lower for the host's own atom too, and that gain would count as binding.", "doubts": ["Some of these results are doubtful; see the notes after them."], "barrier_eV": {"r²SCAN": 0.15, "PBEsol": 0.25, "RPBE": 0.16}, "end_over_start_eV": {"r²SCAN": -3.0, "PBEsol": -2.52, "RPBE": -2.82}, "substitution_energy_eV": {"r²SCAN": 3.33, "PBEsol": 3.18, "RPBE": 2.97}, "barrier_of_the_host's_own_atom_eV": {"r²SCAN": 0.31, "PBEsol": 0.4, "RPBE": 0.37}, "vacancy's_formation_energy_with_no_guest_eV": {"r²SCAN": 3.22, "RPBE": 2.9}, "log10_of_the_hop's_rate_per_s": {"100 °C": {"r²SCAN": 10.9, "PBEsol": 9.5, "RPBE": 10.7, "spread": 1.4}, "400 °C": {"r²SCAN": 12.0, "PBEsol": 11.3, "RPBE": 11.9, "spread": 0.7}}, "in_r²SCAN": {"with_no_vacancy": {"distance_from_the_site_Å": 0.4, "neighbours": {"N": {"count": 4, "shortest_Å": 1.57, "mean_Å": 1.64}, "Ti": {"count": 4, "shortest_Å": 2.54, "mean_Å": 2.62}}, "charge_e": 2.19, "volume_Å³": 2.0, "moment_μB": 0.0}, "at_the_start": {"neighbours": {"N": {"count": 3, "shortest_Å": 1.47, "mean_Å": 1.51}, "Ti": {"count": 4, "shortest_Å": 2.48, "mean_Å": 2.7}}, "charge_e": 2.25, "volume_Å³": 2.2, "moment_μB": 0.0, "atoms_near": "N -0.28 -0.75 -1.23; N 0.27 1.39 0.40; N 0.10 -0.97 1.25; Ti -0.75 -2.37 0.07; Ti 0.06 0.63 2.55; Ti 2.15 1.62 0.81; N 2.83 -0.09 0.12; Ti 2.09 -1.16 1.61; N -2.70 0.82 -1.19; Al 0.24 -0.45 -3.08; Al -2.14 -1.16 -2.21; N -2.65 -2.05 -0.14; N 2.12 0.71 2.56; N -1.57 1.76 2.47; Ti -0.58 3.18 1.36"}, "at_the_top": {"neighbours": {"N": {"count": 2, "shortest_Å": 1.4, "mean_Å": 1.41}, "Ti": {"count": 3, "shortest_Å": 2.62, "mean_Å": 2.73}}, "charge_e": 2.19, "volume_Å³": 2.7, "moment_μB": 0.0, "atoms_near": "N -0.23 -0.90 -1.05; N 0.31 1.24 0.58; N 0.16 -1.23 1.60; Ti -0.66 -2.51 0.36; Ti 0.10 0.42 2.71; Ti 2.22 1.43 1.03; N -2.64 0.65 -0.97; N 2.88 -0.29 0.35; Al 0.29 -0.65 -2.91; Ti 2.13 -1.36 1.85; Al -2.09 -1.37 -2.01; N -2.57 -2.24 0.08; N -1.51 1.57 2.68; Ti -0.54 3.04 1.60; N 2.17 0.52 2.77; Al -1.93 1.34 -2.71"}, "moving_most_across_the_top": "the guest", "at_the_end": {"neighbours": {"N": {"count": 3, "shortest_Å": 1.4, "mean_Å": 1.46}, "Ti": {"count": 1, "shortest_Å": 2.47, "mean_Å": 2.47}}, "charge_e": 2.27, "volume_Å³": 2.0, "moment_μB": 0.0, "cell's_moment_μB": 1.2}, "jump_Å": 3.63, "neighbours_left_behind": 7, "other_atoms_that_moved_over_1_Å": ["N 1.3", "N 1.1"], "band": [[0.0, 0.0], [0.3, 0.16], [1.0, -0.38], [1.4, -1.63], [2.0, -2.17], [2.0, -3.64], [2.7, -3.9], [2.7, -2.28], [3.6, -2.42], [3.6, -2.76], [3.6, -2.92]], "band's_warnings": ["neb_end_point"], "other_bands'_tops_eV": ["0.16"], "moved_with_spin": false, "rise_in_the_cell's_pressure_from_start_to_top_GPa": 0.14, "estimated_change_at_a_relaxed_volume_eV": {"barrier": 0.01}}, "notes_on_the_results": {"doubts": ["Between its ends the band dips 1.0 eV below both, so the barrier isn't that of leaving the lowest state on the way."]}}, {"hop": 2, "cell": 1, "between_sites_of": "Ti", "no_barrier": "From both sites the guest relaxed to within 1 Å of one place, so it makes no hop between them.", "left_the_site": "With no vacancy beside it, the guest slid 1.1 Å off the site.", "doubts": ["At the start, the guest lies over 1 Å from its place in the hop of the host's own atom."], "substitution_energy_eV": {"r²SCAN": 2.94, "PBEsol": 3.0, "RPBE": 2.61}, "binding_to_the_vacancy_eV": {"r²SCAN": 0.93, "PBEsol": 1.01, "RPBE": 0.98}, "barrier_of_the_host's_own_atom_eV": {"r²SCAN": 0.92, "PBEsol": 0.98, "RPBE": 0.81}, "in_r²SCAN": {"with_no_vacancy": {"distance_from_the_site_Å": 1.1, "neighbours": {"Al": {"count": 1, "shortest_Å": 2.36, "mean_Å": 2.36}, "N": {"count": 2, "shortest_Å": 1.44, "mean_Å": 1.46}, "Ti": {"count": 3, "shortest_Å": 2.37, "mean_Å": 2.38}}, "charge_e": null, "moment_μB": 0.0, "cell's_moment_μB": 0.6}, "at_the_start": {"neighbours": {"N": {"count": 2, "shortest_Å": 1.38, "mean_Å": 1.39}, "Ti": {"count": 2, "shortest_Å": 2.36, "mean_Å": 2.38}}, "charge_e": 1.75, "volume_Å³": 4.2, "moment_μB": 0.0, "cell's_moment_μB": 0.7, "atoms_near": "N 1.00 -0.71 0.64; N -0.68 1.09 -0.55; Ti 0.37 -2.31 -0.35; Ti -1.30 -0.59 -1.92; N 0.69 -1.28 -2.08; Al -2.06 -1.54 1.12; Al 1.94 -0.07 2.05; Ti 0.12 2.37 -1.98; N 1.74 2.40 -0.97; N 0.53 0.63 3.10; Ti -1.32 2.94 0.35; N -2.05 2.08 2.10"}}}, {"hop": 3, "cell": 2, "between_sites_of": "Ti", "left_the_site": "With no vacancy beside it, the guest slid 1.1 Å off the site.", "doubts": ["At the start, the guest lies over 1 Å from its place in the hop of the host's own atom."], "barrier_eV": {"r²SCAN": 1.53, "PBEsol": 1.41, "RPBE": 1.47}, "end_over_start_eV": {"r²SCAN": -1.27, "PBEsol": -1.33, "RPBE": -1.2}, "substitution_energy_eV": {"r²SCAN": 1.41, "PBEsol": 1.62, "RPBE": 1.13}, "binding_to_the_vacancy_eV": {"r²SCAN": -0.09, "PBEsol": -0.12, "RPBE": -0.08}, "activation_over_the_host's_own_atom_eV": {"r²SCAN": 1.0, "PBEsol": 0.81, "RPBE": 1.03}, "barrier_of_the_host's_own_atom_eV": {"r²SCAN": 0.62, "PBEsol": 0.72, "RPBE": 0.52}, "vacancy's_formation_energy_with_no_guest_eV": {"r²SCAN": 2.84, "PBEsol": 3.07, "RPBE": 2.36}, "log10_of_the_hop's_rate_per_s": {"100 °C": {"r²SCAN": -7.8, "PBEsol": -6.2, "RPBE": -7.0, "spread": 1.6}, "400 °C": {"r²SCAN": 1.7, "PBEsol": 2.6, "RPBE": 2.1, "spread": 0.9}}, "in_r²SCAN": {"with_no_vacancy": {"distance_from_the_site_Å": 1.1, "neighbours": {"N": {"count": 3, "shortest_Å": 1.43, "mean_Å": 1.47}, "Ti": {"count": 4, "shortest_Å": 2.36, "mean_Å": 2.63}}, "charge_e": 2.23, "volume_Å³": 2.0, "moment_μB": 0.0, "cell's_moment_μB": 1.8}, "at_the_start": {"neighbours": {"N": {"count": 3, "shortest_Å": 1.42, "mean_Å": 1.46}, "Ti": {"count": 4, "shortest_Å": 2.3, "mean_Å": 2.57}}, "charge_e": 2.23, "volume_Å³": 2.0, "moment_μB": 0.0, "atoms_near": "N 1.14 0.59 -0.61; N -0.50 0.69 1.19; N -0.83 -1.08 -0.64; Ti -0.07 0.16 -2.29; Ti 1.26 1.82 1.21; Ti -2.42 -0.29 0.94; Ti 0.14 -0.37 2.83; N -1.22 -1.53 2.14; N -1.58 1.42 -2.13; N 1.12 -2.85 0.25; Ti -0.76 -2.85 0.91; Al 1.64 2.22 -1.42; Ti 0.53 -2.74 -1.51; N 2.02 0.41 2.42; N 0.15 3.22 -0.61; Al -2.47 -1.85 -1.20; Ti -1.72 2.75 -0.66; N 1.10 -1.38 -2.91; Ti -1.39 2.01 2.41; N -2.96 1.72 0.87"}, "at_the_top": {"neighbours": {"N": {"count": 2, "shortest_Å": 1.37, "mean_Å": 1.4}, "Ti": {"count": 4, "shortest_Å": 2.29, "mean_Å": 2.64}}, "charge_e": 2.04, "volume_Å³": 3.2, "moment_μB": 0.0, "atoms_near": "N 0.84 1.03 -0.35; N -1.26 -0.53 -0.44; N 0.68 -2.04 0.37; Ti -0.61 0.76 -2.07; N -1.03 1.38 1.53; Ti 0.03 -2.20 -1.39; Ti -1.21 -2.22 1.14; Ti 0.61 2.45 1.37; N 0.61 -0.80 -2.72; N -1.69 -0.91 2.36; Ti -2.79 0.39 1.17; Ti -0.34 0.27 3.04; Al 1.26 2.70 -1.18; N 1.52 1.05 2.67; Al -2.94 -1.26 -0.97; N -2.06 2.01 -1.86; Al 3.10 0.58 1.68"}, "moving_most_across_the_top": "the guest", "at_the_end": {"neighbours": {"N": {"count": 3, "shortest_Å": 1.46, "mean_Å": 1.48}, "Ti": {"count": 1, "shortest_Å": 2.61, "mean_Å": 2.61}}, "charge_e": 2.26, "volume_Å³": 2.2, "moment_μB": 0.0}, "jump_Å": 3.37, "neighbours_left_behind": 6, "other_atoms_that_moved_over_1_Å": [], "band": [[0.0, 0.0], [0.8, 1.54], [1.3, 0.86], [1.8, 0.69], [2.1, 0.71], [2.6, 0.18], [2.4, -0.37], [2.3, -0.11], [2.6, -0.52], [3.1, -0.51], [3.4, -1.23]], "other_bands'_tops_eV": ["1.86"], "moved_with_spin": false, "rise_in_the_cell's_pressure_from_start_to_top_GPa": -0.48, "estimated_change_at_a_relaxed_volume_eV": {"barrier": -0.01}}}, {"hop": 4, "cell": 3, "between_sites_of": "Ti", "no_barrier": "From both sites the guest relaxed to within 1 Å of one place, so it makes no hop between them.", "left_the_site": "With no vacancy beside it, the guest slid 1.0 Å off the site.", "no_binding": "The guest's places with and without the vacancy are 2.3 Å apart, so the difference between two sites would count as binding.", "substitution_energy_eV": {"r²SCAN": 2.4, "PBEsol": 2.49, "RPBE": 2.02}, "barrier_of_the_host's_own_atom_eV": {"r²SCAN": 0.59, "PBEsol": 0.45, "RPBE": 0.56}, "vacancy's_formation_energy_with_no_guest_eV": {"r²SCAN": 2.75, "PBEsol": 3.31, "RPBE": 2.3}, "in_r²SCAN": {"with_no_vacancy": {"distance_from_the_site_Å": 1.0, "neighbours": {"Al": {"count": 1, "shortest_Å": 2.25, "mean_Å": 2.25}, "N": {"count": 3, "shortest_Å": 1.45, "mean_Å": 1.49}}, "charge_e": 2.26, "volume_Å³": 2.0, "moment_μB": 0.0, "cell's_moment_μB": 0.5}, "at_the_start": {"neighbours": {"Al": {"count": 1, "shortest_Å": 2.43, "mean_Å": 2.43}, "N": {"count": 3, "shortest_Å": 1.45, "mean_Å": 1.49}}, "charge_e": 2.29, "volume_Å³": 1.9, "moment_μB": 0.0, "cell's_moment_μB": 0.7, "atoms_near": "N -0.84 -0.73 -0.93; N 1.13 0.89 -0.38; N -0.10 0.09 1.51; Al 1.06 1.65 1.42; N -1.21 2.22 -1.06; Al -2.71 -0.67 -1.00; Ti 1.10 -1.21 2.53; Ti 0.68 2.76 -1.01; Al -1.70 0.12 2.52; Ti -0.71 -0.62 -2.99; N -0.49 -3.15 0.22; Ti 2.86 0.70 -1.27; N 2.41 -1.85 1.18; N 1.52 -2.20 -1.97; Ti -0.19 -2.91 -1.71; N -2.36 1.91 1.90; N 0.71 3.40 0.91"}}}], "run_times": ["r²SCAN relaxations and elastic bands in our DFT code, for a hop into a vacancy, 4 runs (119 atoms): 36 to 44 s each on one H200.", "searches for lower electronic states, and single points in r²SCAN, PBEsol and RPBE, in our DFT code, 6 runs (119 to 120 atoms): 34 to 154 s each on one H200.", "a search for paths on the learned potential PET-MAD-S 1.6, 4 runs (119 atoms): 62 to 935 s each on 4 vCPUs (AMD EPYC).", "r²SCAN relaxations and elastic bands in our DFT code, for a hop into a vacancy, 4 runs (119 atoms): 18 to 66 s each on one H100.", "searches for lower electronic states, and single points in r²SCAN, PBEsol and RPBE, in our DFT code, 9 runs (119 to 120 atoms): 37 to 107 s each on one H100.", "r²SCAN relaxations in our DFT code, of a guest on the host's site, 4 runs (120 atoms): 160 to 205 s each on 8 vCPUs (AMD EPYC 9755).", "r²SCAN relaxation of an element's crystal in our DFT code, 2 runs (2 to 12 atoms): 8 to 12 s each on 8 vCPUs (AMD EPYC).", "PBEsol relaxation of an element's crystal in our DFT code, 2 runs (2 to 12 atoms): 7 to 8 s each on 8 vCPUs (AMD EPYC).", "RPBE relaxation of an element's crystal in our DFT code, 2 runs (2 to 12 atoms): 7 to 8 s each on 8 vCPUs (AMD EPYC)."]}